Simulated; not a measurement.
{"formula": "TiVRu2", "space_group": "P4/mmm", "property": "magnetic ground state among collinear orders", "method": {"name": "r²SCAN", "program": "dft", "known_error": "On metals of V to Ni other than oxides and halides in our tests, it told rightly whether a magnet has a net moment or is an antiferromagnet in 82 of 96, made strong magnets' net moments 14% too large on average, and gave moments to 13 of 22 that have no magnetic order. Its competing phases and elements may have used any of our builds. Put on one zero, their energies agreed within 0.13 meV per atom in nine of ten, but about one magnetic run in fifty ended in another state."}, "notes": ["The moments are spins alone, and a site's is that within a sphere whose radius is about 0.4 of its atom's shortest bond.", "The polarisation is averaged over about 0.1 eV.", "Moments that are too large can reverse the polarisation's sign, as they do in iron.", "In our tests r²SCAN made most magnetic metals' net moments too large, a few by over half. A weak moment can be several times too large, and even a large one may not be real."], "caution": "Some of these results are doubtful; see the notes after them.", "values": {"magnetic_order": "ferromagnetic", "kind_of_order_is_decided_in_this_method": false, "net_moment_μB_per_formula_unit": 0.65, "magnetisation_T": 0.14, "site_moments_μB": {"V": 0.78, "Ru": -0.1}, "spin_polarisation_at_fermi_level_percent": 65, "list_of_orders": [{"order": "spins opposed in none of the V–V pairs at 3.02 Å and all at 4.29 Å", "energy_meV_per_magnetic_atom": -0.2}, {"order": "parallel spins", "energy_meV_per_magnetic_atom": 0}, {"order": "spins opposed in none of the V–V pairs at 3.02 Å and half at 4.29 Å", "energy_meV_per_magnetic_atom": 5.2}, {"order": "spins opposed in half of the V–V pairs at 3.02 Å and all at 4.29 Å", "energy_meV_per_magnetic_atom": 13.9}]}, "structure": {"cell": {"a": 4.288, "c": 3.022}, "sites": [["Ti", "1a", 0, 0, 0], ["V", "1c", 0.5, 0.5, 0], ["Ru", "2e", 0, 0.5, 0.5]], "relaxed_in": "r²SCAN", "starting_structure": "a calculated one from the Alexandria database"}, "ground_state": {"method": "r²SCAN", "program": "dft", "energy_above_hull_meV_per_atom": 27}, "notes_on_the_results": {"notes": ["By their coarse meshes of k-points, the list's energies can be several meV off.", "The magnetic order is undecided, since the lowest states are too close to rank with confidence. One of them has opposed spins and no net moment, and the values are for another.", "This is the lowest state found from ten collinear starts. The list's distances and energies, per V, are from rougher runs with fewer k-points, on the structure relaxed from parallel spins. With the two compared states relaxed and with the full k-points, the best other state lies 0.2 meV per V higher. The list leaves out further states, from +17.1 up."]}}